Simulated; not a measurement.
{"formula": "BaRuO3", "space_group": "P6_3/mmc", "property": "surface energy and work function", "of": {"face": "(1 0 -1 0)", "terminations": ["2 O, with BaRu2 at 0.77 Å beneath it as cut", "Ba2O2, with 2 O at 0.89 Å beneath it as cut"]}, "method": {"name": "r²SCAN on a slab", "program": "dft", "known_error": "In our r²SCAN tests on four faces of Fe and Ni, work functions were 0.25 to 1.0 eV too low, and Fe's mean surface energy matched measurement; other magnets' are untested."}, "notes": ["The slab was started in the crystal's magnetic order, and no other was tried at the face.", "The surface stress is rough: in our test on one face of a metal, it went from 0.8 to 1.9 N/m with the mesh and the thickness.", "The moments are sizes, for each element's outermost atoms, however deep those lie. Each is within a sphere whose radius is about 0.4 of its atom's shortest bond, so a change in that bond at the face changes the value by that alone.", "The cut breaks 29.2 Ba–O (2.87 to 2.98 Å) and 3.6 Ru–O (1.99 Å) bonds per nm², for the two new faces together.", "The slab's two sides differ, so its energy and stress are their means, and any pair of numbers is in the order of the terminations.", "The slab is bare and stoichiometric. A learned potential (PET-OMat) chose its cut and starting positions, from which r²SCAN relaxed it, with its middle held. A reconstruction may have been missed, and no other thickness was tried.", "The remaining notes are on the crystal's structure and ground state.", "Without a U, r²SCAN can turn an insulating oxide or halide with moments into a metal.", "r²SCAN can give a metal moments that are too large, or that the real one lacks, and can choose the wrong order."], "caution": "The crystal's structure or ground state is in some doubt; see the notes after the results.", "values": {"mean_surface_energy_J_per_m2": 1.08, "work_function_eV": [4.14, 2.12], "mean_tensile_surface_stress_averaged_over_directions_N_per_m": 0.1, "outer_atoms_move_out_from_slab_middle_A": [{"O": -0.16}, {"O": -0.18, "Ba": -0.27}], "moment_within_spheres_of_topmost_atoms_μB": [{"Ru": 0.6}, {"Ru": 0.96}], "their_moment_within_spheres_in_the_crystal_μB": [{"Ru": 0.94}, {"Ru": 0.94}]}, "structure": {"cell": {"a": 5.748, "c": 9.54}, "sites": [["Ba", "2a", 0, 0, 0], ["Ba", "2c", "1/3", "2/3", 0.25], ["Ru", "4f", "1/3", "2/3", 0.6152], ["O", "6g", 0.5, 0, 0], ["O", "6h", 0.821, 0.642, 0.25]], "relaxed_in": "r²SCAN", "starting_structure": "a calculated one from the Materials Project", "slab": {"atoms": 60, "thickness_A": 14.9, "surface_cell": {"a": 5.75, "b": 9.54, "gamma": 90.0}}}, "ground_state": {"method": "r²SCAN", "program": "dft", "energy_above_hull_meV_per_atom": 0, "magnetic_order": "antiferromagnetic"}, "notes_on_the_results": {"notes": ["Another cut of this face gives 0.97 J/m².", "The remaining notes are on the crystal's structure and ground state.", "The Ru ions lie on a symmetry axis and, by a rough count from the net moment, may have their d level partly filled, and no run started from a Jahn–Teller distortion that alternates from ion to ion. So r²SCAN could have missed a gap that needs such a distortion, or an order of the orbitals or charges.", "The ground state leaves out spin–orbit coupling, which is strong on Ru, and can change or remove the moments, and with them the order and any gap."]}, "run_times": {"this_property": ["The learned potential PET-OMat, first guess at the structure, which DFT may not use (20 atoms): 11 s on 4 vCPUs (Intel Xeon).", "The learned potential PET-OMat, screening and relaxations of candidate slabs, 4 runs: from 55 s (at most 96 atoms, 1 face) to 5.2 min (at most 159 atoms, 6 faces) on 16 vCPUs (AMD EPYC), summing to 9.3 min.", "r²SCAN relaxation in a fixed cell, 5 runs (spin-polarised, cell with vacuum): from 7.2 min (40 atoms, 49 k-points, 7 steps) to 1.7 h (60 atoms, 28 k-points, 10 steps) on 16 vCPUs (AMD EPYC), summing to 3.7 h.", "r²SCAN single point, 8 runs (spin-polarised): from 47 s (20 atoms, 700 k-points) to 29 min (60 atoms, 50 k-points, cell with vacuum) on 16 vCPUs (AMD EPYC), summing to 1.7 h.", "Together these used 88 vCPU-hours.", "These runs were for 5 cuts of its faces together."]}}